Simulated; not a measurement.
{"formula": "Mg3Nb2O8", "space_group": "Cmce", "property": "point defect", "of": {"defect": "interstitial Mg"}, "method": {"name": "r²SCAN supercell at one k-point, searched from several starting structures in PBEsol, corrected for its size, and set against HSE06's band edges", "program": "VASP 6.6.1, with our DFT code for the band edges and the permittivity, and pydefect 0.10.1 for the correction"}, "notes": ["Charges from +2 to −4 were calculated, in a supercell of 78 atoms whose images lie 10.5 Å apart. There, at one mean-value k-point, away from Γ, VASP relaxed 14 defect structures with PBEsol, and then, with r²SCAN, the best at each charge that the defect held. A relaxation stops, often at its first step in the second functional, once it is predicted to gain under 4 meV more in the first or 8 meV in the second, and that gain is counted. One that runs out of steps may have up to 50 meV left. The size correction (after Kumagai and Oba) uses a static permittivity of 8.1 to 9.1 by axis.", "Only its likeliest places were calculated, so a lower one may have been missed. Only the nearest neighbours are listed, so longer bonds may be left out.", "The remaining notes are on the crystal's structure and ground state.", "In a wide-gap oxide of Ti, V, Nb, Ta, Mo or W, the gap in r²SCAN is typically 0 to 15% below the measured edge of absorption, by our tests."], "caution": "Some of these results are doubtful; see the notes after them.", "values": {"stable_charges": null, "transition_levels": null, "formation_energy_with_fermi_level_at_valence_band_top_eV": null, "formation_energy_with_fermi_level_in_mid_gap_eV": null}, "structure": {"cell": {"a": 6.124, "b": 11.861, "c": 8.574}, "sites": [["Mg", "4a", 0, 0, 0], ["Mg", "8e", 0.25, 0.1305, 0.25], ["Nb", "8f", 0, 0.1246, 0.6176], ["O", "8f", 0, 0.0012, 0.2423], ["O", "8f", 0, 0.2434, 0.2322], ["O", "16g", 0.2418, 0.1162, 0.4917]], "relaxed_in": "r²SCAN", "starting_structure": "a guess, made by putting other elements into another crystal's structure, and relaxing or resizing it with learned potentials"}, "ground_state": {"method": "r²SCAN", "program": "our DFT code", "energy_above_hull_meV_per_atom": 46, "magnetic_order": "none"}, "notes_on_the_results": {"notes": ["The band edges are HSE06's, by our DFT code, 6.1 eV apart. Aligned by the mean electrostatic potential, HSE06's valence-band top lies 0.75 eV below r²SCAN's, and its conduction-band bottom 0.39 eV above r²SCAN's, whose gap is 4.97 eV with the supercell's settings. Unless it is said below, a deep level stays put while those edges move, so its depth changes by that edge's shift.", "The defect's levels aren't settled, since at a charge of −3 and −4 the whole cell rearranged. Started from the same rearrangement, the perfect supercell gains nothing that matters in PBEsol, so the rearrangement is the defect's own, and reaches too far for this cell.", "The study goes on without counting those runs of the defect, so none of the numbers below is settled. That leaves no calculated state at a charge of −3 and −4, though one there may be stable. It may lie far lower, so any formation energy below may be far too high, and any charge beyond those that were calculated is a guess. As the Fermi level rises through the gap, the defect's charge goes from +2 to +1, then 0, then −2. (+2/+1) lies 3.81 eV above the valence-band top and 2.30 eV below the conduction-band bottom. (+1/0) lies 4.60 eV above the valence-band top and 1.52 eV below the conduction-band bottom. (0/−2) lies 5.25 eV above the valence-band top and 0.86 eV below the conduction-band bottom. It takes more than one electron at once (negative U), and there the charge −1 lies 0.17 eV higher.", "At a charge of +2, it has 6 O at 1.94 to 2.37 Å. At a charge of +1, with one unpaired electron and 75% of the atoms' spin on one Nb, it has 6 O at 1.98 to 2.30 Å. At a charge of 0, it has 6 O at 1.99 to 2.29 Å, and one Nb atom has moved 0.8 Å away from it. At a charge of −2, it has 6 O at 2.00 to 2.26 Å, and 2 O atoms have moved 0.7 to 0.8 Å off their sites.", "Formation energy, not settled: 0.49 eV with the Fermi level in mid-gap (−5.63 eV at the valence-band top and 1.07 eV at the conduction-band bottom), under the conditions of growth that favour the defect most, with a chemical potential, counted from the element at 0 K, of −2.19 eV for Mg, in equilibrium with solid Mg₄Nb₂O₉ from the Materials Project, solid MgNb₂O₆ from the Materials Project and solid MgNb₂O₄ from our own calculations. Under the conditions that favour it least, it costs 2.74 eV more. Where the energy is below zero, the defect would form until it had moved the Fermi level. These energies put the crystal 46 meV per atom above its competing phases of other formulas, so it is taken as level with them, which narrows the chemical potentials' range or fixes them.", "At a charge of +1 the defect can capture a hole from the valence-band top, which frees 3.81 eV. Its luminescence isn't settled, since its levels aren't, so these numbers are only for information. The atoms then move, by 4.8 amu^½ Å in mass-weighted distance, and give 1.11 eV to phonons, so the emission peaks at 2.71 eV. Of that relaxation, 0.22 eV is the correction for the cell's size, mostly for the ions' polarisation beyond it. The motion and its forces are only those within the cell. By the forces that set off that motion, the phonons' mean energy is 64 meV, and so the Huang–Rhys factor is 17. That makes the band 0.63 eV wide at half its height in the cold, and 0.68 eV at 300 K. The two states' parabolas cross 1.7 eV up, which is the classical barrier to capture without light. Any error in HSE06's gap passes into these energies.", "At a charge of −3 and −4 at least one starting structure didn't settle, or rearranged the whole cell, and is left out. At a charge of −2 the defect has more electrons than its kind usually holds. The extra electrons may be trapped on the host's atoms beside it, and no run shows whether they would be lower if trapped far away.", "These further numbers aren't settled. States at a charge of −3 and −4 aren't counted, since the whole cell rearranged. If they are counted, then by r²SCAN's own states, at +2, +1, 0, −1, −2, −3 and −4, (−2/−3) lies 0.11 eV below the conduction-band bottom, and (−3/−4) lies 0.10 eV below the conduction-band bottom."], "on_the_method": {"known_error": "This sort of defect wasn't checked systematically, but donors' levels deeper than 0.1 eV were 0.4 eV from measured ones on average, and anion vacancies' 0.6 eV; formation energies were 0.5 eV off for Schottky and Frenkel pairs, nearly all in halides, and a like calculation of neutral oxygen vacancies was 0.8 eV off."}}, "run_times": {"this_property": ["Our DFT code, r²SCAN single point (26 atoms, 45 k-points): 11 s on 4 vCPUs (Intel Xeon).", "Our DFT code, HSE06 single point with band energies (26 atoms, 3×3×3 k-mesh, bands at 4 k-points): 2.0 min on 16 vCPUs (Intel Xeon).", "Our DFT code, r²SCAN single point with band energies (26 atoms, 90 k-points, bands at 4 k-points): 23 s on 4 vCPUs (Intel Xeon).", "Our DFT code, r²SCAN DFPT Γ-point phonons, permittivity and Born charges with their ground state (26 atoms, 45 k-points, further k-points of its own for the field's response): 55 s on 16 vCPUs (AMD EPYC).", "pydefect, finite-size charge corrections, 20 runs: 2 to 3 s each on 4 vCPUs, summing to 45 s.", "Its runs, timed or not, include those on the perfect crystal, and any on an element, but not those behind its hull of competing phases."]}}